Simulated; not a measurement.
{"formula": "CsFeNpS3", "space_group": "Cmcm", "property": "magnetic ground state among collinear orders", "method": {"name": "r²SCAN+rVV10", "program": "dft", "known_error": "On compounds of Ce, Yb and the actinides in our tests, it told rightly whether a magnet has a net moment or is an antiferromagnet in 29 of 41, and gave moments to 30 of 43 that have no magnetic order."}, "notes": ["The moments are spins alone, and a site's is that within a sphere whose radius is about 0.4 of its atom's shortest bond.", "A label such as S1 counts that element's sites, in the structure's order.", "The values with spin–orbit coupling rest on a further run, with no atom moved and the spins started along c. All the others leave it out. A small change in an actinide's spin doesn't show that the coupling matters little.", "The polarisation is averaged over about 0.1 eV, and is negative since it favours the spin of the negative moments.", "A partly filled 5f shell has several states in r²SCAN, and a calculation can end in one that is up to 0.1 eV per atom above the lowest, with another gap and another ranking of the magnetic orders.", "The moments on neptunium are the spins alone, without the orbital moment, which opposes the spin and is usually as large or larger. The real moments on neptunium, and their order, may be quite different, or they may vanish.", "The fillings of the 5f orbitals in these states weren't compared, so some of the difference between them may not be a coupling of the spins.", "Without a U, r²SCAN+rVV10 can turn an insulating sulfide or selenide with moments into a metal, as r²SCAN did GaV₄S₈ in our tests, though most such metals had no gap in HSE06 either.", "r²SCAN+rVV10 can give a metal moments that are too large, or that the real one lacks, and can choose the wrong order.", "r²SCAN puts the magnetic metals Cr, Fe and Co too low in energy beside many of their compounds, so this crystal's energy above the hull may be too high."], "caution": "Some of these results are doubtful; see the notes after them.", "values": {"magnetic_order": "ferrimagnetic", "kind_of_order_is_decided_in_this_method": false, "net_moment_μB_per_formula_unit": 0.0, "site_moments_μB": {"Fe": 3.17, "Np": -3.39, "S1": 0.11, "S2": 0.1}, "spin_polarisation_at_fermi_level_percent": -100, "whole_band_gap_of_the_insulating_spin_eV": 2.64, "with_spin_orbit": {"sizes_of_spin_moments_μB": {"Fe": 3.14, "Np": 3.21}, "net_spin_moment_μB_per_formula_unit": 0.12}, "without_it_on_the_same_k_points": {"sizes_of_spin_moments_μB": {"Fe": 3.17, "Np": 3.39}, "net_spin_moment_μB_per_formula_unit": 0.0}, "list_of_orders": [{"order": "spins opposed in all of the Fe–Np pairs at 3.36 Å, none of the Fe–Fe pairs at 4.05 Å, none of the Np–Np pairs at 5.28 Å and none of the Fe–Np pairs at 7.64 Å", "energy_meV_per_magnetic_atom": -121}, {"order": "the ground state's order (spins opposed in all of the Fe–Np pairs at 3.36 Å, none of the Fe–Fe pairs at 4.05 Å, none of the Np–Np pairs at 5.28 Å and all of the Fe–Np pairs at 7.64 Å)", "energy_meV_per_magnetic_atom": -121}, {"order": "spins opposed in half of the Fe–Np pairs at 3.36 Å, all of the Fe–Fe pairs at 4.05 Å, none of the Np–Np pairs at 5.28 Å and none of the Fe–Np pairs at 7.64 Å", "energy_meV_per_magnetic_atom": -95}, {"order": "spins opposed in half of the Fe–Np pairs at 3.36 Å, all of the Fe–Fe pairs at 4.05 Å, all of the Np–Np pairs at 5.28 Å and half of the Fe–Np pairs at 7.64 Å", "energy_meV_per_magnetic_atom": -89}, {"order": "parallel spins", "energy_meV_per_magnetic_atom": 0}]}, "structure": {"cell": {"a": 3.989, "b": 15.36, "c": 10.52}, "sites": [["Cs", "4c", 0, 0.2621, 0.25], ["Fe", "4c", 0, 0.5347, 0.25], ["Np", "4a", 0, 0, 0], ["S", "4c", 0, 0.9488, 0.25], ["S", "8f", 0, 0.3838, 0.5671]], "relaxed_in": "r²SCAN+rVV10", "starting_structure": "a calculated one from the Alexandria database"}, "ground_state": {"method": "r²SCAN+rVV10", "program": "dft", "energy_above_hull_meV_per_atom": 11}, "notes_on_the_results": {"notes": ["Another order lies about as low in the rougher runs, and the net moment is small, so the kind of order isn't decided.", "By their coarse meshes of k-points, the list's energies can be several meV off.", "Spins are opposed in all of the Fe–Np pairs at 3.34 Å and in none of the Fe–Fe pairs at 3.99 Å. The pairs that S bridges at over 140° are Np–S–Np at 5.26 Å (147°), all parallel.", "This is the lowest state found from ten collinear starts. The list's distances and energies, per Fe or Np atom, are from rougher runs with fewer k-points, on the structure relaxed from parallel spins. With the two compared states relaxed and with the full k-points, this state lies 126 meV per Fe or Np atom below parallel spins. The list leaves out further states, from −95 up.", "It is a half-metal, with its gap in the spin of the positive moments. r²SCAN puts the filled 5f levels of neptunium too high and the empty ones too low, which can close a gap, and then makes its magnetic order and spin polarisation unreliable.", "Spin–orbit coupling takes the ground state's density of states at the Fermi level from 0.37 to 0.11 per eV per atom."]}}